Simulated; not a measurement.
{"formula": "Co4PdIn5", "space_group": "P4/mmm", "property": "magnetic ground state among collinear orders", "method": {"name": "r²SCAN", "program": "dft", "known_error": "On metals of V to Ni other than oxides and halides in our tests, it told rightly whether a magnet has a net moment or is an antiferromagnet in 82 of 96, made strong magnets' net moments 14% too large on average, and gave moments to 13 of 22 that have no magnetic order. Its competing phases and elements may have used any of our builds. Put on one zero, their energies agreed within 0.13 meV per atom in nine of ten, but about one magnetic run in fifty ended in another state."}, "notes": ["The moments are spins alone, and a site's is that within a sphere whose radius is about 0.4 of its atom's shortest bond.", "A label such as Co1 counts that element's sites, in the structure's order.", "r²SCAN puts the magnetic metals Cr, Fe and Co too low in energy beside many of their compounds, so one that has been made can seem unstable, most of all where that element is among its competing phases.", "Plain r²SCAN's moments in the antiferromagnetic metals that we tested were about right where the measured ones are large, but 1 to 2 μB too high where those are about 2 μB or less. Plain r²SCAN also gives moments, small or large, to many metals that have no magnetic order."], "caution": "Some of these results are doubtful; see the notes after them.", "values": {"magnetic_order": "antiferromagnetic", "kind_of_order_is_decided_in_this_method": true, "net_moment_μB_per_formula_unit": 0.0, "site_moments_μB": {"Co1": [1.32, -1.32], "Co2": [1.27, -1.27]}, "list_of_orders": [{"order": "spins opposed in all of the Co1–Co2 pairs at 3.08 Å, all of the Co2–Co2 pairs at 3.08 Å, none of the Co1–Co1 pairs at 3.14 Å and none at 6.49 Å", "energy_meV_per_magnetic_atom": -11.0}, {"order": "spins opposed in none of the Co1–Co2 pairs at 3.08 Å, all of the Co2–Co2 pairs at 3.08 Å, none of the Co1–Co1 pairs at 3.14 Å and none at 6.49 Å", "energy_meV_per_magnetic_atom": -9.5}, {"order": "spins opposed in half of the Co1–Co2 pairs at 3.08 Å, all of the Co2–Co2 pairs at 3.08 Å, none of the Co1–Co1 pairs at 3.14 Å and none at 6.49 Å", "energy_meV_per_magnetic_atom": -9.4}, {"order": "the ground state's order (spins opposed in none of the Co1–Co2 pairs at 3.08 Å, all of the Co2–Co2 pairs at 3.08 Å, half of the Co1–Co1 pairs at 3.14 Å and none at 6.49 Å)", "energy_meV_per_magnetic_atom": -8.0}, {"order": "parallel spins", "energy_meV_per_magnetic_atom": 0}]}, "structure": {"cell": {"a": 3.145, "c": 15.904}, "sites": [["Pd", "1a", 0, 0, 0], ["Co", "2g", 0, 0, 0.2055], ["Co", "2g", 0, 0, 0.4029], ["In", "1d", 0.5, 0.5, 0.5], ["In", "2h", 0.5, 0.5, 0.1089], ["In", "2h", 0.5, 0.5, 0.3045]], "relaxed_in": "r²SCAN", "starting_structure": "a guess, made by putting other elements into a known structure and scaling its cell"}, "ground_state": {"method": "r²SCAN", "program": "dft", "energy_above_hull_meV_per_atom": 187}, "notes_on_the_results": {"notes": ["By their coarse meshes of k-points, the list's energies can be several meV off.", "Spins are opposed in all of the Co2–Co2 pairs at 3.09 Å and in none of the Co1–Co2 pairs at 3.14 Å.", "This is the lowest state found from 28 collinear starts. The list's distances and energies, per Co, are from rougher runs with fewer k-points, on the structure relaxed from parallel spins. With the two compared states relaxed and with the full k-points, this state lies 17.9 meV per Co below parallel spins. The order that is lowest in the list ends 4.6 meV per Co above this one. The list leaves out further states, from −7.7 up.", "In its magnetic order, a distortion strains the crystal by up to 1.5%, which is averaged out in the structure that is given."]}}